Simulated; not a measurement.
{"formula": "LiCuO2", "space_group": "C2/m", "property": "electronic permittivity and Born charges", "method": {"name": "HSE06 perturbation theory, with the ions held, on the structure from r²SCAN", "program": "dft", "known_error": "In our tests of HSE06 on 19 crystals without moments, the electronic permittivity was typically 2% from the measured one, and at worst 35% too low."}, "notes": ["The indices and the reflectance, at normal incidence, hold well below the gap and above the vibrations, and the polarisability is by Clausius and Mossotti's relation. A single permittivity is a mean over directions, and the single index and the reflectance follow from the mean electronic permittivity. The principal indices are listed lowest first, and the birefringence is their spread.", "Tensors have x along a and y in the plane of a and b, and a Born tensor is that of the atom at its site's listed position, with a row for each direction of the field.", "The structure's stability wasn't tested in HSE06.", "The remaining notes are on the crystal's structure and ground state.", "A real form can lie above another if it is made at high pressure or temperature. DFT can also misrank two forms, as r²SCAN puts rutile above anatase, and hcp Co above bcc.", "In our tests on oxides and fluorides of Cu or Ag that is beyond divalent, the gap in r²SCAN was typically 45 to 65% narrower than HSE06's, which may itself be too wide."], "caution": "Some of these results are doubtful; see the notes after them.", "structure": {"cell": {"a": 5.722, "b": 2.693, "c": 5.53, "beta": 119.25}, "sites": [["Li", "2a", 0, 0, 0], ["Cu", "2c", 0, 0, 0.5], ["O", "4i", 0.4238, 0, 0.2493]], "relaxed_in": "r²SCAN", "starting_structure": "a calculated one from the Materials Project"}, "values": {"electronic_permittivity": 5.49, "refractive_index": 2.34, "principal_refractive_indices": [1.711, 2.125, 3.003], "birefringence": 1.291, "reflectance_below_the_gap": 0.161, "electronic_polarisability_Å3_per_formula_unit": 5.32, "electronic_permittivity_tensor": [[2.97, 0, -0.26], [0, 9.02, 0], [-0.26, 0, 4.47]], "born_charges_e": [{"site": "Li", "mean": 1.36, "tensor": [[1.16, 0, -0.16], [0, 1.2, 0], [-0.17, 0, 1.73]]}, {"site": "Cu", "mean": 2.17, "tensor": [[1.19, 0, 0.05], [0, 4.5, 0], [-0.14, 0, 0.82]]}, {"site": "O", "mean": -1.77, "tensor": [[-1.18, 0, 0.05], [0, -2.85, 0], [0.15, 0, -1.28]]}]}, "ground_state": {"method": "r²SCAN", "program": "dft", "energy_above_hull_meV_per_atom": 26, "magnetic_order": "none"}, "notes_on_the_results": {"notes": ["Where the gap without exact exchange is narrow or closed, as it is here, HSE06's electronic permittivity can be far off.", "The remaining notes are on the crystal's structure and ground state.", "The crystal lies 26 meV per atom above another structure of this formula, one from OQMD in space group P2_1/c."]}, "run_times": {"this_property": ["HSE06 single point (4 atoms, 256 k-points): 8 s on 16 vCPUs (AMD EPYC).", "HSE06 DFPT permittivity and Born charges with their ground state (4 atoms, 256 k-points, further k-points of its own for the field's response): 30 s on 16 vCPUs (AMD EPYC).", "Together these used 10 vCPU-minutes."]}}